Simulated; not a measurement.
{"property": "capture of carriers at a defect's level", "host": "monoclinic ZrO₂", "formula": "ZrO2", "space_group": "P2_1/c", "defect": "Si on a site of Zr", "symbol": "Si_Zr", "level": "(0/-1)", "method": "Every value is calculated by DFT, and not measured, in our plane-wave PAW DFT code. Each is under its method's name: the screened hybrid HSE06; DD-r²SCAN, which is r²SCAN with a share of 1/ε∞ = 0.206 of unscreened exact exchange; the middle-range hybrid HISS; or plain r²SCAN, whose gap is too narrow. The cell has 144 sites, on r²SCAN's lattice, with one mean-value k-point and smooth cutoffs centred on 510 eV (HSE06 and HISS) and 540 eV (DD-r²SCAN and r²SCAN). Each charge's start came from a search of many sites, shapes and spins in r²SCAN and HSE06, on an earlier build. HSE06 relaxed those starts. To find two states that a downhill path joins, one charge's structure is then given the other charge and relaxed. Each method relaxed both states at those spins, and followed each along the line through the minima, with closed shells kept unpolarised. Lower electronic states were searched for at both minima's structures, and not at the other points. The points take a looser SCF tolerance than the default, which moved a test's energy by under 0.2 meV. Where the carrier leaves its orbital on the defect, the difference of the two curves is extended as a straight line. Levels have Kumagai and Oba's correction (Phys. Rev. B 89, 195205), and count from that method's own band edges. The ions beyond the cell are added, as a second vibration that a point charge displaces, to the relaxation energies, Huang–Rhys factors, light, barriers and cross-sections. Cross-sections follow Alkauskas, Yan and Van de Walle (Phys. Rev. B 90, 075202), on each method's anharmonic curves. All take HSE06's electron–phonon coupling with the bands within 26 meV of the edge, uncorrected for the cell's charge, and a point charge's Sommerfeld factor at HSE06's harmonic mean mass. That analysis is by our own code. There is no spin–orbit coupling, dispersion term, vibrational entropy or narrowing of the gap by vibrations.", "lab_check": {"result": "This kind missed most of the marks that were set before it was compared with measurements. Only its levels passed. The figures are HSE06's, mostly for Si, Ge and GaN, and no gate oxide or silicon nitride was checked.", "levels": "Passed in HSE06 and DD-r²SCAN, and missed in the other two. 55 of 57 were found, and missed by 0.13 eV on average (10% of the gap), and by up to 0.67. DD-r²SCAN's missed by 0.13, HISS's by 0.18 and r²SCAN's by 0.28. Differences within a host missed by 0.14 eV, which is 90% of their mean size, though those over 0.2 eV had the right sign in 93% of pairs. The only three in oxides (Ga₂O₃ and ZnO) were all about 0.4 eV too shallow (34 to 71% of their depth). HSE06's gaps of GaN and AlN are 8% too narrow, and the other hybrids' 5 to 16% too wide. Oxides' gaps may be further off.", "relaxation_energies": "Missed. 20 were too large by 0.17 eV on average (53% of the measured mean), as an offset and not a factor, and the other hybrids' were larger still. In GaN about 0.07 eV of that comes from how the measured ones are defined. Changes within a host were good to 28%, and those over 0.1 eV had the right sign in 96% of pairs. Ten phonon energies were 37% too low, largely as they leave out the ions beyond the cell.", "light": "Missed. All 16 energies were too low, by 0.45 eV on average (17%; DD-r²SCAN's missed by 12% and HISS's by 11%) and by up to 1.3 in ZnO, though changes over 0.2 eV within a host all had the right sign. Ten widths in GaN were within 11% on average, but their order was unreliable.", "cross_sections": "Missed badly. 30 of 44 got a value. The 16 that release under three times their relaxation energy were off by a median factor of 10, and by up to 10⁵. The other 14 were off by a median factor of about 6,000, and by up to 10¹⁰ or more, nearly all too low, as were all 7 at attractive centres.", "barriers": "Missed. The cross-sections' own had a value for only 11, which missed by 0.02 eV on average, or as much as their size. Of the 16 classical barriers on the curves, 8 were under 0.1 eV, and the rest were 0.12 to 2.3 eV. So a high barrier or a small cross-section here doesn't show that the real capture is slow."}, "known_error": "A random sample, of 69 levels of 25 defects, was repeated in HSE06 in a cell about twice as large, at one k-point. In gaps over 2 eV the levels moved by 0.3% of the gap on average, the relaxation energies by 1.5% of their mean and the barriers by 5% of theirs. In narrower gaps those were 1.3%, 7% and 27%, the last mostly in a few cases. Cross-sections typically moved under twofold, but at worst by over 10⁵ (in Ge). By the later, fuller set of those repeats, about one in nine distances between the minima, and one in seven Huang–Rhys factors, moved by 10% or more. Searching 26 crossings in all coordinates changed their barriers by about 20% of their mean, and lowered 5 by over 0.1 eV. In a small cell, VASP's HSE06 repeated 172 sums of the two relaxation energies to 0.3% of their mean in the wider gaps, and to 0.5% in the narrower. In one more it ended in another electronic state, and was 55% higher. A barrier that rests on an extended curve is rough. Searching 61 defects again, with three times the random moves, found a lower state at 7 of their 183 stable charges (4%).", "definitions": "Q is the mass-weighted distance along the straight line from the higher charge's minimum (x = 0) to the lower's (x = 1). A charge's relaxation energy is its energy at the other's structure above its own minimum. Its phonon energy is from the cell's curvature along Q about that minimum, and its Huang–Rhys factor counts the phonons in its relaxation. A barrier on the curves is the least classical energy at which the two states meet, with the carrier at its band's edge. Tunnelling or a crossing off the line can make a real activation energy far lower, and a repulsive centre's field adds to it. Marcus's is (released − λ)²/4λ, for the mean relaxation energy λ, where the two are within twofold. A capture is inverted if it releases more than the final charge's relaxation energy. Light's energies are vertical ones, between the level and that band's edge. They're given where they lie in the gap and both charges keep the carrier on the defect, and don't show that it glows. A width is at half height, for a Gaussian. It takes one vibration along the line for all those in the cell, and so is narrower than they would give wherever soft and stiff ones both take part. A cross-section is for direct capture by many phonons alone, into one final structure, and is the coefficient over √(3kT/m), with the density-of-states mass. It leaves out capture through excited or hydrogen-like states, other vibrations, Auger capture and light, so a real one can be far larger. The carrier is taken to be in its band, though many oxides trap holes by themselves. A host's atom between the sites, with an empty site beside it, has sometimes just swung aside by about 1 Å, with its bonds whole. A small v is a vacancy.", "notes_with_values_in_HSE06_unless_they_name_another_method": ["In this host HSE06 traps a hole with no defect, about 0.18 eV from its band's edge. So a defect binds one only by as much as its level is deeper than that.", "Some of these results are doubtful; see the notes after them."], "band_gap_eV": {"HSE06": 5.29, "DD-r²SCAN": 6.01, "HISS": 6.14, "r²SCAN": 4.15}, "level_above_valence_band_eV": {"HSE06": 4.48, "DD-r²SCAN": 4.79, "HISS": 5.05, "r²SCAN": 3.75}, "distance_between_the_minima_u½Å": {"HSE06": 5.55, "DD-r²SCAN": 5.67, "HISS": 5.72, "r²SCAN": 5.38}, "longest_move_of_an_atom_Å": {"HSE06": 0.55, "DD-r²SCAN": 0.56, "HISS": 0.56, "r²SCAN": 0.54}, "part_of_each_relaxation_energy_from_ions_beyond_the_cell_eV": 0.27, "states": [{"charge": 0, "net_spin_μB": 0, "structure_in_HSE06": "One Si lies 0.59 Å from a 7-fold site of Zr, with 5 O at 1.68 to 1.91 Å.", "relaxation_energy_eV": {"HSE06": 1.98, "DD-r²SCAN": 2.02, "HISS": 2.11, "r²SCAN": 1.86}, "phonon_energy_meV": {"HSE06": 44, "DD-r²SCAN": 45, "HISS": 46, "r²SCAN": 43}, "Huang_Rhys_factor": {"HSE06": 42.0, "DD-r²SCAN": 42.0, "HISS": 43.0, "r²SCAN": 40.0}}, {"charge": -1, "net_spin_μB": 1, "structure_in_HSE06": "One Si lies 0.66 Å from a 7-fold site of Zr, with 3 O at 1.66 to 1.69 Å.", "relaxation_is_a_rough_one_from_an_extended_curve_in": "HSE06, DD-r²SCAN, HISS and r²SCAN", "relaxation_energy_eV": {"HSE06": 1.75, "DD-r²SCAN": 2.0, "HISS": 2.25, "r²SCAN": 1.37}, "phonon_energy_meV": {"HSE06": 26, "DD-r²SCAN": 26, "HISS": 27, "r²SCAN": 25}, "Huang_Rhys_factor": {"HSE06": 61.0, "DD-r²SCAN": 69.0, "HISS": 76.0, "r²SCAN": 48.0}}], "electron_capture": {"reaction": "Si_Zr(0) + e⁻ → Si_Zr(-1)", "centre": "neutral", "energy_released_eV": {"HSE06": 0.81, "DD-r²SCAN": 1.22, "HISS": 1.09, "r²SCAN": 0.4}, "barrier_rests_on_an_extended_curve_in": "HSE06, DD-r²SCAN, HISS and r²SCAN", "Marcus's_barrier_eV": {"HSE06": 0.15, "DD-r²SCAN": 0.08, "HISS": 0.14, "r²SCAN": 0.23}, "absorbed_light_that_frees_the_carrier_eV": {"HSE06": 2.78, "DD-r²SCAN": 3.24, "HISS": 3.2, "r²SCAN": 2.26}, "direct_multiphonon_cross_section_at_300_K_cm²": {"HSE06": 6.3e-18, "DD-r²SCAN": 2.1e-16, "HISS": 1.4e-18, "r²SCAN": 3.3e-19}, "its_range_among_the_hybrids_in_decades": 2.2, "in_HSE06": {"coupling_eV_per_u½Å": 0.02, "coupling_taken_at": "Si_Zr(-1)", "Sommerfeld_factor_at_300_K": 1.0, "coefficient_at_300_K_cm³_per_s": 4.2e-11, "cross_section_cm²": {"150 K": 3.2e-20, "450 K": 6.1e-17}, "its_activation_energy_near_300_K_eV": 0.17}}, "hole_capture": {"reaction": "Si_Zr(-1) + h⁺ → Si_Zr(0)", "centre": "attractive", "energy_released_eV": {"HSE06": 4.48, "DD-r²SCAN": 4.79, "HISS": 5.05, "r²SCAN": 3.75}, "barrier_on_the_curves_eV": {"HSE06": "not found, as the level stops moving", "DD-r²SCAN": "not found, as the level stops moving", "HISS": "not found, as the level stops moving", "r²SCAN": "not found, as the level stops moving"}, "Marcus's_barrier_eV": {"HSE06": 0.92, "DD-r²SCAN": 0.96, "HISS": 0.94, "r²SCAN": 0.71}, "emitted_light_eV": {"HSE06": 2.51, "DD-r²SCAN": 2.77, "HISS": 2.94, "r²SCAN": 1.89}, "its_width_at_0_K_eV": {"HSE06": 0.42, "DD-r²SCAN": 0.42, "HISS": 0.42, "r²SCAN": 0.42}, "no_cross_section": "The curves give none."}, "agreement_between_methods": {"the_level_lies": {"in the gap's upper half": "HSE06, DD-r²SCAN, HISS and r²SCAN"}, "the_electron's_capture_is": {"not inverted": "HSE06, DD-r²SCAN, HISS and r²SCAN"}, "the_hole's_capture_is": {"inverted": "HSE06, DD-r²SCAN, HISS and r²SCAN"}, "range_of_λ_among_the_hybrids_as_percent_of_its_mean": 16}, "atoms_in_HSE06": {"orbital_that_takes_the_carrier": "By Löwdin's projections at x = 0.4 and one k-point, which can make like atoms differ, it has 44% on Si1 (mostly s) and 8% on Zr2 (mostly d), and 4% on the half of the atoms that is furthest from the defect.", "bonds_and_near_distances_that_change_most_Å_from_0_to_-1": ["O5–Si1 1.915 → 2.820", "O4–Si1 1.823 → 2.694", "Zr3–O5 2.413 → 2.165", "O4–Zr2 2.401 → 2.179", "Zr4–O5 2.269 → 2.061", "O4–Zr1 2.313 → 2.141"], "columns": "atom | place at x = 0, in Å from the defect's middle | move to x = 1, in Å | moments at x = 0 and 1, in μB | Bader charges likewise", "nearest_atoms": ["Si1 | 0.00 0.00 0.00 | 0.34 -0.10 -0.34 | 0.00 0.56 | 3.25 2.51", "O1 | 0.57 -0.57 1.48 | -0.01 -0.06 -0.23 | 0.00 0.05 | -1.51 -1.53", "O2 | 1.34 1.10 -0.16 | 0.20 -0.04 -0.10 | 0.00 0.06 | -1.49 -1.53", "O3 | 0.71 -1.19 -1.08 | 0.24 -0.17 -0.15 | 0.00 0.06 | -1.51 -1.54", "O4 | -1.51 -0.96 0.33 | -0.43 -0.20 0.27 | 0.00 0.03 | -1.50 -1.36", "O5 | -1.11 1.43 0.61 | -0.36 0.32 0.15 | 0.00 0.03 | -1.47 -1.34", "Zr1 | -0.68 -2.15 2.12 | -0.07 0.04 -0.02 | 0.00 0.01 | 2.73 2.73", "Zr2 | -2.88 0.52 1.64 | -0.01 -0.01 0.00 | 0.00 0.01 | 2.72 2.74", "Zr3 | -2.43 2.62 -1.03 | -0.03 0.02 0.08 | 0.00 0.01 | 2.73 2.73", "Zr4 | -0.63 3.10 2.08 | -0.07 0.04 0.00 | 0.00 0.01 | 2.73 2.72"]}, "curves_in_HSE06": {"columns": "x | Q in u½Å | the cell's energy in eV above its own minimum, of Si_Zr(0) | of Si_Zr(-1). Brackets mark a point that the curve leaves out, as one charge's electrons are changing their state there or before it, and a dash one that wasn't obtained.", "points": ["-0.45 | -2.47 | 2.659 | (3.445)", "-0.35 | -1.97 | 1.448 | (2.239)", "-0.25 | -1.40 | 0.626 | (1.422)", "-0.19 | -1.03 | 0.301 | (1.100)", "0.00 | 0.00 | 0.000 | (0.791)", "0.20 | 1.11 | 0.193 | (0.831)", "0.40 | 2.22 | 0.574 | 0.648", "0.60 | 3.33 | 0.980 | 0.336", "0.80 | 4.44 | 1.355 | 0.092", "1.00 | 5.55 | 1.707 | 0.000", "1.25 | 6.95 | 2.186 | 0.161", "1.48 | 8.23 | 2.750 | 0.607", "1.73 | 9.59 | 3.565 | 1.399", "1.99 | 11.04 | 4.737 | 2.595"]}, "host_crystal": {"primitive_cell_Å": ["5.1534 0.0000 -0.0098", "0.0000 5.2249 0.0000", "-0.8617 0.0000 5.2606"], "supercell_matrix": [[-1, -2, -1], [1, -2, 1], [-2, 1, 1]], "nearest_image_Å": 12.5, "means_over_directions_in_r²SCAN": {"optical_permittivity": 4.86, "static_permittivity": 20.1, "mean_longitudinal_optical_phonon_meV": 87}, "masses_of_one_band_and_valley_in_HSE06": {"electron": {"density_of_states": 3.1, "harmonic_mean": 1.4}, "hole": {"density_of_states": 3.3, "harmonic_mean": 2.6}}}, "notes_on_the_results": {"notes_with_values_in_HSE06_unless_they_name_another_method": ["This Si_Zr(0) lies 0.30 eV above the lowest that was found at that charge, and so is metastable. The level between the two charges' lowest states is at 4.78 eV from the valence band's edge.", "In HSE06, DD-r²SCAN, HISS and r²SCAN the level stops moving along the line before it reaches the valence band. An excited state, which an extended curve may follow, or other motions could still take it there, so this doesn't show that holes are captured slowly."]}, "run_times": ["HSE06 relaxation and search for lower electronic states in our DFT code, 4 runs (144 atoms): 20 to 29 s each on one H200.", "HSE06 in our DFT code: both charges' relaxations, the points of both curves, and the searches for lower electronic states (144 atoms): 153 s on one H200.", "HSE06 relaxation of the perfect supercell, and band edges in the primitive cell, in our DFT code (144 atoms): 16 s on one H200.", "HSE06 electron–phonon couplings with the band edges in our DFT code (144 atoms): 83 s on one H200.", "DD-r²SCAN in our DFT code: both charges' relaxations, the points of both curves, and the searches for lower electronic states (144 atoms): 199 s on one H200.", "DD-r²SCAN relaxation of the perfect supercell, and band edges in the primitive cell, in our DFT code (144 atoms): 24 s on one H200.", "HISS in our DFT code: both charges' relaxations, the points of both curves, and the searches for lower electronic states (144 atoms): 201 s on one H200.", "HISS relaxation of the perfect supercell, and band edges in the primitive cell, in our DFT code (144 atoms): 33 s on one H200.", "r²SCAN in our DFT code: both charges' relaxations, the points of both curves, and the searches for lower electronic states (144 atoms): 500 s on 32 vCPUs (AMD EPYC).", "r²SCAN relaxation of the perfect supercell, and band edges in the primitive cell, in our DFT code (144 atoms): 12 s on 32 vCPUs (AMD EPYC)."]}